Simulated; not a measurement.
{"formula": "BaZnF4", "space_group": "Cmc2_1", "property": "point defect", "of": {"defect": "Fe on Zn's site"}, "method": {"name": "r²SCAN supercell at one k-point, searched from several starting structures in PBEsol, corrected for its size, and set against HSE06's band edges", "program": "VASP 6.6.1, with our DFT code for the band edges and the permittivity, and pydefect 0.10.1 for the correction", "known_error": "Twenty-nine levels of Ti to Cu, nearly all in tetrahedral semiconductors, were 0.2 eV from measured ones on average, but both in gaps of over 3.5 eV were 0.8 too high; formation energies were 0.5 eV off for Schottky and Frenkel pairs, nearly all in halides, and a like calculation of neutral oxygen vacancies was 0.8 eV off."}, "notes": ["Charges from +4 to −2 were calculated, in a supercell of 48 atoms whose images lie 9.5 Å apart. There, at one mean-value k-point, away from Γ, VASP relaxed 35 defect structures with PBEsol, and then, with r²SCAN, the best at each charge that the defect held. A relaxation stops, often at its first step in the second functional, once it is predicted to gain under 4 meV more in the first or 8 meV in the second, and that gain is counted. One that runs out of steps may have up to 50 meV left. The size correction (after Kumagai and Oba) uses a static permittivity of 9.7 to 16.3 by axis.", "An electron that might trap itself beside it wasn't sought. Only the nearest neighbours are listed, so longer bonds may be left out.", "The remaining notes are on the crystal's structure and ground state.", "The gap of a halide in r²SCAN is typically 25 to 35% too narrow, by our tests."], "caution": "Some of these results are doubtful; see the notes after them.", "structure": {"cell": {"a": 4.212, "b": 14.497, "c": 5.823}, "sites": [["Ba", "4a", 0, 0.1463, 0], ["Zn", "4a", 0, 0.4122, 0.0375], ["F", "4a", 0, 0.0777, 0.5483], ["F", "4a", 0, 0.3012, 0.2394], ["F", "4a", 0, 0.3312, 0.767], ["F", "4a", 0, 0.4718, 0.3615]], "relaxed_in": "r²SCAN", "starting_structure": "a measured one from the Crystallography Open Database"}, "values": {"stable_charges": null, "transition_levels": null, "formation_energy_with_fermi_level_at_valence_band_top_eV": null, "formation_energy_with_fermi_level_in_mid_gap_eV": null}, "ground_state": {"method": "r²SCAN", "program": "our DFT code", "energy_above_hull_meV_per_atom": 2, "magnetic_order": "none"}, "notes_on_the_results": {"notes": ["The band edges are HSE06's, by our DFT code, 7.1 eV apart. Aligned by the mean electrostatic potential, HSE06's valence-band top lies 1.31 eV below r²SCAN's, and its conduction-band bottom 0.45 eV above r²SCAN's, whose gap is 5.37 eV with the supercell's settings. Unless it is said below, a deep level stays put while those edges move, so its depth changes by that edge's shift.", "The defect's levels aren't settled, since at a charge of +4 a run didn't finish or didn't settle.", "The study goes on without counting those runs of the defect, so none of the numbers below is settled. That leaves no calculated state at a charge of +4, though one there may be stable. It may lie far lower, so any formation energy below may be far too high, and any charge beyond those that were calculated is a guess. As the Fermi level rises through the gap, the defect's charge goes from +2 to +1, then 0, then −1. (+2/+1) lies 0.53 eV above the valence-band top and 6.61 eV below the conduction-band bottom. (+1/0) lies 4.22 eV above the valence-band top and 2.92 eV below the conduction-band bottom. (0/−1) lies 6.96 eV above the valence-band top and 0.17 eV below the conduction-band bottom.", "At a charge of 0, with four unpaired electrons and 94% of the atoms' spin on one Fe, it has 6 F at 2.03 to 2.11 Å, where Zn had 6 F at 1.96 to 2.11 Å. At a charge of −1, with three unpaired electrons and 95% of the atoms' spin on one Fe, it has 6 F at 2.08 to 2.32 Å, where Zn had 6 F at 1.96 to 2.11 Å. At a charge of +1, with five unpaired electrons and 87% of the atoms' spin on one Fe, it has 6 F at 1.88 to 1.98 Å, where Zn had 6 F at 1.96 to 2.11 Å. At a charge of +2, with two unpaired electrons and 93% of the atoms' spin on one Fe, it has 6 F at 1.78 to 1.84 Å, where Zn had 6 F at 1.96 to 2.11 Å.", "Formation energy, not settled: −0.42 eV with the Fermi level in mid-gap (−4.51 eV at the valence-band top and 0.06 eV at the conduction-band bottom), under the conditions of growth that favour the defect most, with chemical potentials, counted from the elements at 0 K, of 0.00 eV for Fe and −0.59 eV for Zn, in equilibrium with elemental Fe, solid BaF₂ from the Materials Project, solid Ba₆Zn₇F₂₆ from the Materials Project and solid BaFe₂F₇ from OQMD. Where the energy is below zero, the defect would form until it had moved the Fermi level. These energies put the crystal 2 meV per atom above its competing phases of other formulas, which is within the functional's error, so it is taken as level with them, which narrows the chemical potentials' range or fixes them.", "At a charge of 0 the defect can capture a hole from the valence-band top, which frees 4.22 eV. Its luminescence isn't settled, since its levels aren't, so these numbers are only for information. The atoms then move, by 3.9 amu^½ Å in mass-weighted distance, and give 1.69 eV to phonons, so the emission peaks at 2.53 eV. Of that relaxation, 0.74 eV is the correction for the cell's size, mostly for the ions' polarisation beyond it. The motion and its forces are only those within the cell. By the forces that set off that motion, the phonons' mean energy is 50 meV, and so the Huang–Rhys factor is 34. That makes the band 0.68 eV wide at half its height in the cold, and 0.79 eV at 300 K. The two states' parabolas cross 0.95 eV up, which is the classical barrier to capture without light. Any error in HSE06's gap passes into these energies.", "Where Fe has a partly filled d or f shell, its levels are less sure, since r²SCAN misplaces such a shell. (0/−1) lies inside r²SCAN's own conduction band, and is in the gap only if it really stays put while that edge moves to HSE06's."]}, "run_times": {"this_property": ["Our DFT code, r²SCAN single point (12 atoms, 48 k-points): 11 s on 4 vCPUs (AMD EPYC).", "Our DFT code, HSE06 single point with band energies (12 atoms, 36 k-points, bands at 3 k-points): 51 s on 16 vCPUs (AMD EPYC).", "Our DFT code, r²SCAN single point with band energies (12 atoms, 135 k-points, bands at 4 k-points): 13 s on 4 vCPUs (AMD EPYC).", "Our DFT code, r²SCAN DFPT Γ-point phonons, permittivity and Born charges with their ground state (12 atoms, 48 k-points, further k-points of its own for the field's response): 24 s on 16 vCPUs (AMD EPYC).", "pydefect, finite-size charge corrections, 40 runs: 2 to 4 s each on 4 vCPUs (AMD EPYC), summing to 87 s.", "Its runs, timed or not, include those on the perfect crystal, and any on an element, but not those behind its hull of competing phases."]}}